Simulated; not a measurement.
{"formula": "Sr2ZnAs2", "space_group": "Cmc2_1", "property": "second-order optical susceptibility", "method": {"name": "r²SCAN perturbation theory to third order, for the electrons at low frequency with the ions held, on the structure from r²SCAN+rVV10", "program": "The DFT code, with our own scripts for the figures over directions", "known_error": "In our tests on CdTe, ZnGeP₂, GaAs and ZnO, whose gaps in r²SCAN are under 1.5 eV, the largest entries were 1.2, 1.2, 1.35 and 3.2 times those measured with infrared light (ZnO's by Zu et al., arXiv:2304.14532), and a smaller entry was far rougher."}, "notes": ["The response has local fields but no excitons, and keeps r²SCAN's own gap, which is about 0.9 eV on its k-mesh, though a mesh can miss the band edges.", "d is half of χ⁽²⁾, in Voigt's notation with x, y and z along a, b and c. Symmetry, and Kleinman's at low frequency, gives the entries that aren't listed, and all change sign in the inverted crystal.", "A powder's d is Kurtz and Perry's root mean square over orientations, which ignores phase matching. The largest d is a size, without its sign."], "caution": "The crystal's structure or ground state is in some doubt; see the notes after the results.", "values": {"powder_d_pm_per_V": 17.4, "largest_d_with_pump_and_harmonic_polarised_alike_pm_per_V": 37.2, "light_polarised_for_that_d": "along c", "d_pm_per_V": {"d33": -37.2, "d32": 10.0, "d31": -8.42}, "refractive_indices_for_light_polarised": {"along a": 3.035, "along b": 2.967, "along c": 3.025}, "miller_ratio_pm_per_V": 0.033}, "structure": {"cell": {"a": 4.323, "b": 16.443, "c": 7.539}, "sites": [["Sr", "4a", 0, 0.0326, 0], ["Sr", "4a", 0, 0.2065, 0.3288], ["Zn", "4a", 0, 0.4075, 0.1462], ["As", "4a", 0, 0.1659, 0.7259], ["As", "4a", 0, 0.4372, 0.7949]], "relaxed_in": "r²SCAN+rVV10", "starting_structure": "a calculated one from the Open Quantum Materials Database"}, "ground_state": {"method": "r²SCAN+rVV10", "program": "dft", "energy_above_hull_meV_per_atom": 5, "magnetic_order": "none"}, "notes_on_the_results": {"notes": ["Miller's ratio is the powder's d over the cube of the mean linear susceptibility. The run bounds its own numerical error at 0.04 pm/V in an entry of d.", "The remaining notes are on the crystal's structure and ground state.", "The crystal lies 5 meV per atom above another structure of this formula, one built by analogy with a form of Ba₂ZnAs₂, in space group Ibam.", "At its size, the gap in r²SCAN+rVV10 is typically 20 to 40% too narrow, by our tests, and can be under half the real one."]}, "run_times": {"this_property": ["r²SCAN DFPT Raman tensors and χ⁽²⁾ with their ground state (10 atoms, 108 k-points, 600-point k-mesh for the density and further k-points of its own for the field's response): 14 min on 16 vCPUs (AMD EPYC)."]}}